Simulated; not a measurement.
{"formula": "Cs3Cu2F7", "space_group": "I4/mmm", "property": "electric field gradients and quadrupole couplings", "method": {"name": "r²SCAN+U (U = 3 eV on Cu)", "program": "dft", "known_error": "In our tests on 74 crystals, none a known magnet or with a U, 83 quadrupole couplings lay typically 10% from the measured ones, but small ones can be far off, and in four salts with nearly degenerate d orbitals Fe's Mössbauer splittings were mostly 1.6 to 3 times too large."}, "notes": ["The gradients are for atoms at rest. Vzz is the tensor's principal value of largest size. A coupling is the size of eQVzz/h, for the isotope's tabulated quadrupole moment Q (Stone, IAEA, INDC(NDS)-0833, 2021). A site's number counts its element's sites in the structure's order.", "The gradients are those of the magnetic state, whose order, uneven filling of the orbitals or slight distortion can give a site a gradient or an asymmetry that the structure's symmetry forbids. Where it makes a site's atoms differ, the largest is given. An NQR line leaves out the hyperfine field of that order, which would split it.", "The remaining notes are on the crystal's structure and ground state.", "In our tests on five chlorides and bromides, the gap in r²SCAN with a U was up to 1.5 eV too narrow. We have tested no fluoride, whose gap may be several eV too narrow.", "r²SCAN+U can choose the wrong magnetic order, or give one to a crystal that really has none."], "caution": "The crystal's structure or ground state is in some doubt; see the notes after the results.", "values": {"sites": {"Cs1": {"Vzz_1e21_V_per_m2": -1.01, "asymmetry": 0.0, "isotope": "133Cs", "quadrupole_coupling_size_MHz": 0.084, "highest_NQR_line_MHz": 0.018}, "Cs2": {"Vzz_1e21_V_per_m2": 1.05, "asymmetry": 0.0, "isotope": "133Cs", "quadrupole_coupling_size_MHz": 0.087, "highest_NQR_line_MHz": 0.019}, "Cu": {"Vzz_1e21_V_per_m2": 28.3, "asymmetry": 0.0, "Vzz_axis": "along c (towards a neighbouring F)", "isotope": "63Cu", "quadrupole_coupling_size_MHz": 151, "highest_NQR_line_MHz": 75.4}, "F1": {"Vzz_1e21_V_per_m2": 15.2, "asymmetry": 0.0}, "F2": {"Vzz_1e21_V_per_m2": 10.2, "asymmetry": 0.0}, "F3": {"Vzz_1e21_V_per_m2": 9.57, "asymmetry": 0.04}}}, "structure": {"cell": {"a": 4.327, "c": 22.136}, "sites": [["Cs", "2a", 0, 0, 0], ["Cs", "4e", 0, 0, 0.1833], ["Cu", "4e", 0, 0, 0.4107], ["F", "2b", 0, 0, 0.5], ["F", "4e", 0, 0, 0.3258], ["F", "8g", 0, 0.5, 0.0919]], "relaxed_in": "r²SCAN+U (U = 3 eV on Cu)", "starting_structure": "a calculated one from the Alexandria database"}, "ground_state": {"method": "r²SCAN+U", "program": "dft", "energy_above_hull_meV_per_atom": 46, "magnetic_order": "antiferromagnetic"}, "notes_on_the_results": {"notes": ["By Löwdin's projections, Cu's d orbitals hold 9.15 electrons, and dxy + dx²−y² − (dxz + dyz)/2 − dz² is +0.80, with z along the axis of Vzz. These counts move charge from anions to cations, so they compare only between sites with like neighbours, and to about 0.03 electron. A positive imbalance makes Vzz more positive, but uneven p orbitals, which aren't counted, often outweigh it.", "The remaining notes are on the crystal's structure and ground state.", "In rougher runs, whose k-points may differ, another magnetic order lies only 2.9 meV per Cu above the one that is given, and has a gap in r²SCAN+U that is about 0.4 eV narrower.", "The electrons with a U may settle in several states, and this is the lowest that a search found in this cell."]}, "run_times": {"this_property": ["r²SCAN+U single point with electric field gradients (24 atoms, 100 k-points, spin-polarised): 46 s on 16 vCPUs (Intel Xeon).", "r²SCAN+U single point (24 atoms, 100 k-points, spin-polarised): 54 s on 16 vCPUs (Intel Xeon).", "Together these used 27 vCPU-minutes."]}}